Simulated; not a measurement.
{"formula": "RbAuI3", "space_group": "C2/m", "property": "large polarons", "method": {"name": "r²SCAN+rVV10, by Fröhlich's model and Feynman's solution of it, from the band masses, the Born charges and the vibrations at Γ, with the response to a field in r²SCAN", "program": "dft", "known_error": "In our tests on six simple semiconductors and halides, the electrons' coupling lay within 20% of the value that follows from measurements in five (listed by Devreese, arXiv:cond-mat/0004497) and was half of it in CuCl (whose measured phonon we took from memory), and holes, edges of d or f bands and compounds of Pb, Bi or Po weren't tested."}, "notes": ["Spin–orbit coupling is left out. Where an edge is made of the levels of Au or I, other than s levels, it can change that carrier's mass severalfold, and the other values change with the mass.", "Masses are in electron masses, at the polar phonons' energy from each band edge, and α is the Fröhlich coupling. The model leaves out short-range forces, which can trap a carrier whatever its α.", "Here k is in the reciprocal vectors of the cell that is given."], "caution": "Some of these results are doubtful; see the notes after them.", "structure": {"cell": {"a": 13.411, "b": 7.923, "c": 8.559, "beta": 119.11}, "sites": [["Rb", "4i", 0.2265, 0, 0.7223], ["Au", "2a", 0, 0, 0], ["Au", "2d", 0, 0.5, 0.5], ["I", "4i", 0.2221, 0, 0.1485], ["I", "8j", 0.0355, 0.2625, 0.3094]], "relaxed_in": "r²SCAN+rVV10", "starting_structure": "a measured one from the Crystallography Open Database"}, "values": {"electron_frohlich_coupling": null, "electron_polaron_binding_meV": null, "electron_polaron_mass_m_e": null, "hole_frohlich_coupling": null, "hole_polaron_binding_meV": null, "hole_polaron_mass_m_e": null, "mean_longitudinal_polar_phonon_meV": null}, "ground_state": {"method": "r²SCAN+rVV10", "program": "dft", "energy_above_hull_meV_per_atom": 0, "magnetic_order": "none"}, "notes_on_the_results": {"notes": ["A polar vibration is so soft that the coupling depends on small errors in the forces. The lowest polar one lies at 35 cm⁻¹, and its kinetic energy is 36% Rb, 34% Au and 30% I. Adding (2.5 meV)² to the square of each vibration's energy changes the coupling by more than our limit of 8%.", "ε∞ is 8.91 and ε₀ is 13.5, and 1/ε∞ − 1/ε₀, as a mean over directions, is 0.0412. The longitudinal polar modes that screen most lie between 5 and 10 meV. Of all this, only ε∞ counts as a value.", "Electrons, at a point near k = (0, 0.5, 0): the conductivity mass is 0.20, and α uses ⟨√m⟩² = 0.31. Summed over the polar modes, α is 1.17, and with a mean phonon of 7 meV the length √(ħ/2mω) is 40.4 Å. The polaron is bound by 8.8 meV, and its mass is 0.27. With the band's anisotropy, the coupling is taken to add to the polaron's mass as α = 1.60 would in a round band. By direction and band, the masses run from about 0.090 to 4.8 or more, so one mass stands for them only roughly. None of these numbers for the electrons counts as a value, since they rest on that soft vibration, and since in r²SCAN+rVV10 another valley at a point near k = (0.46, 0.5, 0), or a flat stretch of the band, lies within 0.05 eV of their edge, and the model leaves that out.", "Holes, at a point near k = (0.67, 0, −0.44): the conductivity mass is 0.32, and α uses ⟨√m⟩² = 0.39. Summed over the polar modes, α is 1.19, and with a mean phonon of 7 meV the length √(ħ/2mω) is 36.1 Å. The polaron is bound by 9.0 meV, and its mass is 0.41. With the band's anisotropy, the coupling is taken to add to the polaron's mass as α = 1.47 would in a round band. By direction and band, the masses run from about 0.16 to 1.9 or more, so one mass stands for them only roughly. None of these numbers for the holes counts as a value, since they rest on that soft vibration, and since in r²SCAN+rVV10 another valley at a point near k = (0.03, 0.41, −0.01), or a flat stretch of the band, lies within 0.05 eV of their edge, and the model leaves that out.", "With so narrow a calculated gap, ε∞ and a light band's mass can be far off, and the polarons' values with them.", "The remaining notes are on the crystal's structure and ground state.", "In our tests on compounds of Rh, Ir, Pd, Pt or Au with oxygen or a halogen, so narrow a gap in r²SCAN+rVV10 was typically 45 to 65% narrower than HSE06's, which may itself be too wide."]}, "run_times": {"this_property": ["r²SCAN+rVV10 finite-difference Γ-point phonons with their ground state (10 atoms, 100 k-points): 5.2 min on 16 vCPUs (Intel Xeon).", "r²SCAN DFPT permittivity and Born charges with their ground state (10 atoms, 100 k-points, 288-point k-mesh for the density and further k-points of its own for the field's response): 4.2 min on 16 vCPUs (AMD EPYC).", "r²SCAN+rVV10 single point with band energies, 2 runs (10 atoms, 60 k-points): 49 s (bands at 197 k-points) and 1.7 min (bands at 393 k-points) on 16 vCPUs (Intel Xeon).", "r²SCAN+rVV10 single point with band energies, 3 runs (10 atoms, 60 k-points): from 11 s (bands at 1 k-point) to 13 s (bands at 7 k-points) on 4 vCPUs (AMD EPYC), summing to 36 s.", "r²SCAN+rVV10 single point with band energies, 2 runs (10 atoms, 60 k-points, bands at 15 k-points): 6 to 9 s each on 16 vCPUs (AMD EPYC).", "Together these used 3.3 vCPU-hours."]}}